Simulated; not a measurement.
{"formula": "Y2RhIrGa4", "space_group": "Amm2", "property": "plasma frequency and Fermi velocity", "method": {"name": "r²SCAN", "program": "The DFT code and BoltzTraP2 26.3.1", "known_error": "In our tests on 28 metals, its plasma frequencies missed the measured ones by 13% in the median and were mostly too high, most of all in the magnets Fe and FeSn, at 1.7 and 2.6 times the measured."}, "notes": ["BoltzTraP2 interpolated the bands from 1623 irreducible k-points. The sums over the Fermi surface are at 300 K, without spin–orbit coupling. The plasma frequency is Drude's, unscreened. All electrons are taken to have one mean free path λ, which isn't calculated. Correlations that make electrons heavier are left out."], "values": {"plasma_frequency_eV": 4.56, "rms_fermi_velocity_1e5_m_per_s": 4.86, "resistivity_times_mean_free_path_1e-16_ohm_m2": 12.6, "lowest_plasma_frequency_eV": 4.1, "highest_plasma_frequency_eV": 5.26, "resistivity_times_mean_free_path_along_best_axis_1e-16_ohm_m2": 10.0, "resistivity_times_mean_free_path_along_worst_axis_1e-16_ohm_m2": 15.4}, "structure": {"cell": {"a": 6.697, "b": 4.289, "c": 10.119}, "sites": [["Y", "2a", 0, 0, 0], ["Y", "2b", 0.5, 0, 0.1598], ["Rh", "2a", 0, 0, 0.2838], ["Ir", "2b", 0.5, 0, 0.8739], ["Ga", "4c", 0.1935, 0, 0.7167], ["Ga", "4c", 0.3042, 0, 0.4416]], "relaxed_in": "r²SCAN", "starting_structure": "a calculated one from the Open Quantum Materials Database"}, "ground_state": {"method": "r²SCAN", "program": "dft", "energy_above_hull_meV_per_atom": 24, "magnetic_order": "none"}, "notes_on_the_results": {"notes": ["The plasma frequency is 5.26 eV along b, 4.21 along c and 4.10 along a, with a root mean square of 4.56. On their own k-mesh, these sums have 0.61 states per eV and atom at the Fermi level.", "The resistivity times λ is 10.0 × 10⁻¹⁶ Ω m² along b, 13.5 along c and 15.4 along a, with a harmonic mean of 12.6."]}, "run_times": {"this_property": ["r²SCAN single point with band energies (8 atoms, 288 k-points, bands at 102 k-points): 21 s on 4 vCPUs (AMD EPYC).", "r²SCAN single point with band energies, 6 runs (8 atoms, 288 k-points): from 14 s (bands at 240 k-points) to 45 s (bands at 1,623 k-points) on 16 vCPUs (AMD EPYC), summing to 2.3 min.", "BoltzTraP2, band interpolation and Boltzmann transport, 4 runs (8 atoms, 6 bands): from 6 s (102 irreducible k-points) to 20 s (1,623 irreducible k-points) on 4 vCPUs (AMD EPYC), summing to 41 s.", "Together these used 41 vCPU-minutes."]}}